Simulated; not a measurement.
{"series": "Core levels after a step on hydroxylated anatase TiO₂(001), with 4.7 terminal OH per nm²: first TiL₄ binds at O–H and loses L as HL; and in this step the grafted group loses L as HL to another O–H", "what_changes": "the ligand L", "about": "These values are gathered from the members' own records, and the series may have further members that aren't given here. A pair of members is compared in the methods that have both. The methods disagree on it if two put it in opposite orders, each by more than any stated margin, and it's otherwise too close to tell if one is within that margin. Signs are counted likewise. A percentage is null where the mean size is within the margin. Agreement between methods doesn't show that they're right.", "quantities": [{"quantity": "Ti 2p3/2 binding energy from the clean face's vacuum level, in eV", "methods_and_checks": ["Plane-wave PAW DFT in VASP 6.6.1, as the difference of total energies with and without a core hole, corrected on a surface for the hole's periodic images. Each functional takes the same structure, which r²SCAN+rVV10 in our DFT code relaxed, mostly from a learned potential's proposal. Each element's binding energies are tied to one measured line, so the functionals' agreement on their size shows little, and it's their changes between members that test them. The runs have a frozen core, and on our test molecules r²SCAN's 2p shifts of Al, Si, P and S were on average 6 to 7% larger than all-electron PySCF's, by up to 0.6 eV, and some metals' were off by as large a share or more. A small shift whose initial- and final-state parts nearly cancel can be off by a larger one. A member with unlike atoms of an element gives the sort that its note names. Unless the quantity names an element, that atom can be of another element from one member to the next, as the one that binds comes first. Outside metals each face has its own zero, its vacuum level, so a change of binding energy between faces includes that of their potentials, and spectra wouldn't show it as it stands. Members can differ in their site and coverage, and their own records have the known errors."], "members": [{"member": "Br", "note": "2p3/2 of Ti in Br2Ti, bonded to 2 Br, and to 2 O of the surface; its sort is unchecked against measurements", "r²SCAN": 462.89, "HSE06": 462.98, "PBEsol": 462.49}, {"member": "Cl", "note": "2p3/2 of Ti in Cl2Ti, bonded to 2 Cl, and to 2 O of the surface; its sort is unchecked against measurements", "r²SCAN": 463.13, "HSE06": 463.27, "PBEsol": 462.72}, {"member": "I", "note": "", "r²SCAN": 462.53, "HSE06": 462.6, "PBEsol": 462.17}, {"member": "NEtMe", "note": "2p3/2 of Ti in C6H16N2Ti, bonded to 2 N, and to 2 O of the surface; its sort is unchecked against measurements", "r²SCAN": 461.82, "HSE06": 461.83, "PBEsol": 461.52}, {"member": "NEt₂", "note": "2p3/2 of Ti in C8H20N2Ti, bonded to 2 N, and to 2 O of the surface; its sort is unchecked against measurements", "r²SCAN": 461.88, "HSE06": 461.93, "PBEsol": 461.58}, {"member": "NMe₂", "note": "2p3/2 of Ti in C4H12N2Ti, bonded to 2 N, and to 3 O of the surface; its sort is unchecked against measurements", "r²SCAN": 462.34, "HSE06": 462.43, "PBEsol": 461.99}], "agreement": {"margin": 0.1, "all methods": {"on_each_member's_sign": {"agree": 6, "disagree": 0}, "on_each_pair's_order": {"agree": 14, "disagree": 0, "too_close_to_tell": 1}}, "HSE06 against r²SCAN": {"on_each_member's_sign": {"agree": 6, "disagree": 0}, "on_each_pair's_order": {"agree": 14, "disagree": 0, "too_close_to_tell": 1}, "mean_difference": 0.075, "mean_absolute_difference_as_percent_of_the_mean_size": 0.0, "mean_absolute_difference_in_changes_between_members_as_percent_of_their_mean_size": 8.1}, "PBEsol against r²SCAN": {"on_each_member's_sign": {"agree": 6, "disagree": 0}, "on_each_pair's_order": {"agree": 14, "disagree": 0, "too_close_to_tell": 1}, "mean_difference": -0.353, "mean_absolute_difference_as_percent_of_the_mean_size": 0.1, "mean_absolute_difference_in_changes_between_members_as_percent_of_their_mean_size": 8.8}}}, {"quantity": "shift from the substrate's own line, of a surface atom that the species has changed, in eV", "methods_and_checks": ["Plane-wave PAW DFT in VASP 6.6.1, as the difference of total energies with and without a core hole, corrected on a surface for the hole's periodic images. Each functional takes the same structure, which r²SCAN+rVV10 in our DFT code relaxed, mostly from a learned potential's proposal. Each element's binding energies are tied to one measured line, so the functionals' agreement on their size shows little, and it's their changes between members that test them. The runs have a frozen core, and on our test molecules r²SCAN's 2p shifts of Al, Si, P and S were on average 6 to 7% larger than all-electron PySCF's, by up to 0.6 eV, and some metals' were off by as large a share or more. A small shift whose initial- and final-state parts nearly cancel can be off by a larger one. A member with unlike atoms of an element gives the sort that its note names. Unless the quantity names an element, that atom can be of another element from one member to the next, as the one that binds comes first. Outside metals each face has its own zero, its vacuum level, so a change of binding energy between faces includes that of their potentials, and spectra wouldn't show it as it stands. Members can differ in their site and coverage, and their own records have the known errors."], "members": [{"member": "Br", "note": "1s of surface O bonded to Ti, and to Ti of the species; its sort is unchecked against measurements", "r²SCAN": 0.37, "HSE06": 0.3, "PBEsol": 0.37}, {"member": "Cl", "note": "1s of surface O bonded to Ti, and to Ti of the species; its sort is unchecked against measurements", "r²SCAN": 0.41, "HSE06": 0.35, "PBEsol": 0.41}, {"member": "I", "note": "1s of surface O bonded to Ti, and to Ti of the species; its sort is unchecked against measurements", "r²SCAN": 0.3, "HSE06": 0.25, "PBEsol": 0.32}, {"member": "NEtMe", "note": "1s of surface O bonded to Ti, and to Ti of the species; its sort is unchecked against measurements", "r²SCAN": 0.12, "HSE06": 0.05, "PBEsol": 0.15}, {"member": "NEt₂", "note": "1s of surface O bonded to Ti, and to Ti of the species; its sort is unchecked against measurements", "r²SCAN": 0.04, "HSE06": -0.04, "PBEsol": 0.07}, {"member": "NMe₂", "note": "1s of surface O bonded to Ti, and to Ti of the species; its sort is unchecked against measurements", "r²SCAN": 0.21, "HSE06": 0.15, "PBEsol": 0.23}], "agreement": {"margin": 0.1, "all methods": {"on_each_member's_sign": {"agree": 4, "disagree": 0, "too_close_to_tell": 2}, "on_each_pair's_order": {"agree": 9, "disagree": 0, "too_close_to_tell": 6}}, "HSE06 against r²SCAN": {"on_each_member's_sign": {"agree": 4, "disagree": 0, "too_close_to_tell": 2}, "on_each_pair's_order": {"agree": 9, "disagree": 0, "too_close_to_tell": 6}, "mean_difference": -0.065, "mean_absolute_difference_as_percent_of_the_mean_size": 26.9, "mean_absolute_difference_in_changes_between_members_as_percent_of_their_mean_size": 7.1}, "PBEsol against r²SCAN": {"on_each_member's_sign": {"agree": 5, "disagree": 0, "too_close_to_tell": 1}, "on_each_pair's_order": {"agree": 9, "disagree": 0, "too_close_to_tell": 6}, "mean_difference": 0.0167, "mean_absolute_difference_as_percent_of_the_mean_size": 6.9, "mean_absolute_difference_in_changes_between_members_as_percent_of_their_mean_size": 8.9}}}, {"quantity": "N 1s binding energy from the clean face's vacuum level, in eV", "methods_and_checks": ["Plane-wave PAW DFT in VASP 6.6.1, as the difference of total energies with and without a core hole, corrected on a surface for the hole's periodic images. Each functional takes the same structure, which r²SCAN+rVV10 in our DFT code relaxed, mostly from a learned potential's proposal. Each element's binding energies are tied to one measured line, so the functionals' agreement on their size shows little, and it's their changes between members that test them. The runs have a frozen core, and on our test molecules r²SCAN's 2p shifts of Al, Si, P and S were on average 6 to 7% larger than all-electron PySCF's, by up to 0.6 eV, and some metals' were off by as large a share or more. A small shift whose initial- and final-state parts nearly cancel can be off by a larger one. A member with unlike atoms of an element gives the sort that its note names. Unless the quantity names an element, that atom can be of another element from one member to the next, as the one that binds comes first. Outside metals each face has its own zero, its vacuum level, so a change of binding energy between faces includes that of their potentials, and spectra wouldn't show it as it stands. Members can differ in their site and coverage, and their own records have the known errors."], "members": [{"member": "NEtMe", "note": "1s of N in C6H16N2Ti, bonded to 2 C and Ti; its sort is unchecked against measurements", "r²SCAN": 403.09, "HSE06": 403.16, "PBEsol": 403.24}, {"member": "NEt₂", "note": "1s of N in C8H20N2Ti, bonded to 2 C and Ti; its sort is unchecked against measurements", "r²SCAN": 402.98, "HSE06": 403.05, "PBEsol": 403.14}, {"member": "NMe₂", "note": "1s of N in C4H12N2Ti, bonded to 2 C and Ti, and to Ti of the surface; its sort is unchecked against measurements", "r²SCAN": 403.66, "HSE06": 403.8, "PBEsol": 403.76}], "agreement": {"margin": 0.1, "all methods": {"on_each_member's_sign": {"agree": 3, "disagree": 0}, "on_each_pair's_order": {"agree": 2, "disagree": 0, "too_close_to_tell": 1}}, "HSE06 against r²SCAN": {"on_each_member's_sign": {"agree": 3, "disagree": 0}, "on_each_pair's_order": {"agree": 3, "disagree": 0}, "mean_difference": 0.0933, "mean_absolute_difference_as_percent_of_the_mean_size": 0.0, "mean_absolute_difference_in_changes_between_members_as_percent_of_their_mean_size": 10.3}, "PBEsol against r²SCAN": {"on_each_member's_sign": {"agree": 3, "disagree": 0}, "on_each_pair's_order": {"agree": 2, "disagree": 0, "too_close_to_tell": 1}, "mean_difference": 0.137, "mean_absolute_difference_as_percent_of_the_mean_size": 0.0, "mean_absolute_difference_in_changes_between_members_as_percent_of_their_mean_size": 8.8}}}, {"quantity": "C 1s binding energy from the clean face's vacuum level, in eV", "methods_and_checks": ["Plane-wave PAW DFT in VASP 6.6.1, as the difference of total energies with and without a core hole, corrected on a surface for the hole's periodic images. Each functional takes the same structure, which r²SCAN+rVV10 in our DFT code relaxed, mostly from a learned potential's proposal. Each element's binding energies are tied to one measured line, so the functionals' agreement on their size shows little, and it's their changes between members that test them. The runs have a frozen core, and on our test molecules r²SCAN's 2p shifts of Al, Si, P and S were on average 6 to 7% larger than all-electron PySCF's, by up to 0.6 eV, and some metals' were off by as large a share or more. A small shift whose initial- and final-state parts nearly cancel can be off by a larger one. A member with unlike atoms of an element gives the sort that its note names. Unless the quantity names an element, that atom can be of another element from one member to the next, as the one that binds comes first. Outside metals each face has its own zero, its vacuum level, so a change of binding energy between faces includes that of their potentials, and spectra wouldn't show it as it stands. Members can differ in their site and coverage, and their own records have the known errors."], "members": [{"member": "NEtMe", "note": "1s of C in C6H16N2Ti, bonded to 2 H, N and C; its sort is unchecked against measurements", "r²SCAN": 290.98, "HSE06": 291.03, "PBEsol": 290.99}, {"member": "NEt₂", "note": "1s of C in C8H20N2Ti, bonded to 2 H, N and C; its sort is unchecked against measurements", "r²SCAN": 291.01, "HSE06": 291.05, "PBEsol": 291.01}, {"member": "NMe₂", "note": "1s of C in C4H12N2Ti, bonded to 3 H and N; its sort is unchecked against measurements", "r²SCAN": 290.96, "HSE06": 291.03, "PBEsol": 290.92}], "agreement": {"margin": 0.1, "all methods": {"on_each_member's_sign": {"agree": 3, "disagree": 0}, "on_each_pair's_order": {"agree": 0, "disagree": 0, "too_close_to_tell": 3}}, "HSE06 against r²SCAN": {"on_each_member's_sign": {"agree": 3, "disagree": 0}, "on_each_pair's_order": {"agree": 0, "disagree": 0, "too_close_to_tell": 3}, "mean_difference": 0.0533, "mean_absolute_difference_as_percent_of_the_mean_size": 0.0, "mean_absolute_difference_in_changes_between_members_as_percent_of_their_mean_size": null}, "PBEsol against r²SCAN": {"on_each_member's_sign": {"agree": 3, "disagree": 0}, "on_each_pair's_order": {"agree": 0, "disagree": 0, "too_close_to_tell": 3}, "mean_difference": -0.01, "mean_absolute_difference_as_percent_of_the_mean_size": 0.0, "mean_absolute_difference_in_changes_between_members_as_percent_of_their_mean_size": null}}}]}